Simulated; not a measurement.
{"material": "3 layers of MoS₂, stacked as AbA BaB AbA", "series": ["3 layers of MoS₂: the stacking changes"], "method": "Plane-wave PAW DFT in VASP, with static nuclei and a dipole correction, for a free-standing stack. It's relaxed in r²SCAN+rVV10 at 380 eV and 12×12 k-points, and again in each of rev-vdW-DF2, optB86b-vdW and LDA, on that method's own lattice. The lattice is the lone layer's. HSE06-D3(BJ) gives single points on the r²SCAN+rVV10 structures, at 350 eV and 9×9 k-points. Levels are generalised Kohn–Sham ones, on the mesh and the lines of symmetry, or for HSE06 on its mesh and at the main method's edges and valleys. Spin–orbit coupling is left out unless it's named, and starts with spin were tried in r²SCAN+rVV10. Each layer's type of structure is assumed, and it may never have been made in that form. The stacking is chosen, and keeps its threefold symmetry. It needn't be the lowest. The FFT grids are set by hand, so that compared runs share them, and VASP warns wherever one is under its accurate size.", "definitions": "A stacking's letters are its planes' sites from the bottom, with capitals for the anions and a space between layers. Two layers are parallel if the sites run the same way from the first plane of each to its second. The binding energy is against the layers alone on the same lattice, per area of one interface, and a spacing is between the facing planes of atoms. The potential's step is the electrostatic potential in the vacuum above less that below, and so is positive where the dipole points up. An electron's vacuum level is that much higher below than above. The polarisation is the dipole per area, which is ε₀ times the step. The moved electrons are those that cross the middle of a gap as the layers are put together.", "known_errors": ["Against measurements, r²SCAN+rVV10's mean absolute error, as a share of their mean, is 16% for the steps of BN's and four dichalcogenides' parallel stacks of 2 to 6 layers (chiefly Wang et al., arXiv:2108.07659, and Cao et al., arXiv:2407.20303; 14 values, mostly too low; 18% in changes between like cases, with 13 of 16 the right way; mark met); 0.3% for hexagonal layers' lattice constants, against their bulk crystals' (11 values, mostly too high; 2.2% in changes between like cases, with 53 of 53 the right way; mark met); 1.6% for the distances between layers' middles, against their bulk crystals' (13 values, mostly too high; 3.4% in changes between like cases, with 67 of 67 the right way; mark met). The marks are our own, and were set beforehand.", "r²SCAN+rVV10's steps are 10% off measured ones in bilayers and 20% in thicker stacks, for BN and dichalcogenides. It puts MoS₂'s above those of WS₂, MoSe₂ and WSe₂, where the one study of all four puts it lowest.", "The LDA has no long-range dispersion. Its binding energies in an early sample of bilayers differ from r²SCAN+rVV10's by 34% (144 cases, mostly below, and 50% at worst).", "Band edges and gaps weren't checked against measurements. These methods' gaps, HSE06's included, are usually under a free layer's quasiparticle gap."], "layers": [{"layer": "MoS₂", "structure": "trigonal prismatic (H)", "r²SCAN+rVV10": {"own_lattice_constant_A": 3.171, "strain_percent": 0.0, "size_of_its_own_step_V": 0.0}}], "each_layer_against_the_one_below": ["antiparallel", "antiparallel"], "lattice_constant_A": {"r²SCAN+rVV10": 3.171, "rev-vdW-DF2": 3.163, "optB86b-vdW": 3.161, "LDA": 3.12}, "binding_energy_meV_per_A2": {"r²SCAN+rVV10": 22.13, "LDA": 12.97}, "spacings_from_the_bottom_A": {"r²SCAN+rVV10": [3.118, 3.118], "rev-vdW-DF2": [3.045, 3.045], "optB86b-vdW": [3.058, 3.058], "LDA": [2.927, 2.927]}, "potential's_step_mV": {"r²SCAN+rVV10": 0.0, "rev-vdW-DF2": 0.0, "optB86b-vdW": 0.0, "LDA": 0.0, "HSE06-D3(BJ)": 0.0}, "methods_agree_on_its_sign": "too small to tell", "polarisation_pC_per_m": {"r²SCAN+rVV10": 0.0, "rev-vdW-DF2": 0.0, "optB86b-vdW": 0.0, "LDA": 0.0, "HSE06-D3(BJ)": 0.0}, "rise_of_the_mean_potential_at_the_atoms_from_each_layer_to_the_next_mV": {"r²SCAN+rVV10": [7.2, -7.2], "rev-vdW-DF2": [8.5, -8.5], "rev-vdW-DF2 with spin–orbit coupling": [8.5, -8.5], "optB86b-vdW": [7.6, -7.6], "LDA": [12.9, -12.9], "HSE06": [6.1, -6.1]}, "electrons_moved_up_across_each_gap_1e12_per_cm2": {"r²SCAN+rVV10": [-0.07, 0.07]}, "gap_eV": {"r²SCAN+rVV10": 1.22, "rev-vdW-DF2": 1.067, "rev-vdW-DF2 with spin–orbit coupling": 1.058, "optB86b-vdW": 1.095, "LDA": 0.949, "HSE06": 1.628}, "valence_and_conduction_edges_against_the_vacuum_above_eV": {"r²SCAN+rVV10": [-5.606, -4.386], "rev-vdW-DF2": [-5.619, -4.552], "rev-vdW-DF2 with spin–orbit coupling": [-5.616, -4.557], "optB86b-vdW": [-5.587, -4.492], "LDA": [-5.524, -4.574], "HSE06": [-5.848, -4.22]}, "their_places": {"r²SCAN+rVV10": ["Γ, with 21%, 58% and 21% on the layers from the bottom", "K, with 0%, 100% and 0% on the layers from the bottom"], "rev-vdW-DF2 with spin–orbit coupling": ["Γ, with 21%, 59% and 21% on the layers from the bottom", "0.53 of the way from Γ to K, with 23%, 55% and 23% on the layers from the bottom"], "HSE06": ["Γ, with 21%, 58% and 21% on the layers from the bottom", "K, with 0%, 100% and 0% on the layers from the bottom"]}, "r²SCAN+rVV10_structure": {"cell_A": [[2.7463, -1.5856, 0.0], [2.7463, 1.5856, 0.0], [0.0, 0.0, 30.0]], "fractional_positions": {"S": "0.0000 0.0000 0.2402; 0.0000 0.0000 0.3441; 0.3333 0.3333 0.4480; 0.3333 0.3333 0.5520; 0.0000 0.0000 0.6559; 0.0000 0.0000 0.7598", "Mo": "0.3333 0.3333 0.2921; 0.0000 0.0000 0.5000; 0.3333 0.3333 0.7079"}}, "run_times": ["r²SCAN+rVV10 relaxation in VASP, 3 runs (3 atoms): 57 to 117 s each on 8 vCPUs (AMD EPYC, Intel Xeon).", "r²SCAN+rVV10 relaxation in VASP (9 atoms): 282 s on 16 vCPUs (AMD EPYC).", "r²SCAN+rVV10 single point and bands in VASP (9 atoms): 249 s on 16 vCPUs (AMD EPYC).", "rev-vdW-DF2 relaxation in VASP, 3 runs (3 to 9 atoms): 40 to 173 s each on 8 vCPUs (AMD EPYC).", "rev-vdW-DF2 single point and bands in VASP (9 atoms): 145 s on 16 vCPUs (AMD EPYC).", "rev-vdW-DF2 single point and bands with spin–orbit coupling in VASP (9 atoms): 328 s on 32 vCPUs (AMD EPYC).", "optB86b-vdW relaxation in VASP, 3 runs (3 to 9 atoms): 47 to 134 s each on 8 vCPUs (AMD EPYC).", "optB86b-vdW single point and bands in VASP (9 atoms): 93 s on 16 vCPUs (Intel Xeon).", "LDA relaxation in VASP, 3 runs (3 to 9 atoms): 29 to 284 s each on 8 vCPUs (AMD EPYC).", "LDA single point and bands in VASP (9 atoms): 94 s on 16 vCPUs (AMD EPYC).", "r²SCAN+rVV10 single points with spin in VASP (9 atoms): 692 s on 16 vCPUs (Intel Xeon).", "r²SCAN+rVV10 single points of the layers, together and alone, in VASP (9 atoms): 195 s on 16 vCPUs (AMD EPYC).", "HSE06-D3(BJ) single point in VASP (9 atoms): 2,292 s on 32 vCPUs (AMD EPYC)."]}